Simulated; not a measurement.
{"material": "amorphous Ni₅₆Ta₂₈P₁₆", "nominal_atomic_percent": {"Ni": 56.0, "P": 16.0, "Ta": 28.0}, "how_its_cells_were_made": "The learned potential PET-MAD-S 1.6 cooled 6 melts of about 100 atoms (starting temperature 2100 to 2600 K) at 23 to 29 K/ps, with its pressure corrected to DFT's, to 45% of their starting temperature, and then to 300 K in a few ps. VASP, in r²SCAN at one k-point, without spin, then relaxed each glass's atoms and volume at 0 K. So fast a quench leaves more disorder than a real glass has, and the composition may really crystallise or unmix.", "cell": "Number 3 of 6. One cell's values scatter about the glass's.", "atoms_in_the_cell": {"Ni": 56, "P": 16, "Ta": 28}, "structure": {"method": "A learned potential's quench, relaxed in r²SCAN by VASP.", "cubic_cell_side_angstrom": 10.827, "positions_angstrom": {"Ni": [[4.27, 4.54, 9.56], [7.78, 3.37, 7.05], [3.8, 7.92, 7.48], [10.12, 5.66, 9.43], [8.32, 8.1, 3.15], [6.18, 3.87, 0.12], [3.87, 0.88, 8.68], [0.93, 2.28, 0.81], [7.97, 6.94, 8.24], [0.19, 5.14, 4.88], [5.63, 6.68, 0.8], [5.67, 8.03, 2.89], [9.61, 9.73, 4.84], [1.37, 8.29, 2.13], [3.56, 4.91, 1.02], [1.52, 6.89, 0.19], [10.36, 7.76, 7.95], [8.27, 0.14, 2.88], [6.17, 1.46, 6.21], [6.18, 0.55, 8.92], [10.7, 3.64, 2.64], [8.11, 2.14, 9.28], [10.77, 7.53, 4.11], [10.09, 9.61, 2.3], [2.7, 9.15, 0.29], [4.32, 2.83, 4.24], [10.54, 5.47, 1.02], [6.19, 7.94, 6.6], [4.19, 1.26, 2.27], [7.18, 3.93, 2.5], [1.45, 10.81, 1.67], [4.7, 10.79, 0.04], [5.88, 10.42, 2.39], [1.11, 9.68, 4.03], [2.97, 9.45, 5.49], [0.63, 0.54, 5.76], [6.71, 6.64, 4.6], [7.69, 4.6, 9.19], [2.59, 2.89, 8.67], [8.44, 0.8, 5.42], [2.44, 0.94, 3.97], [2.84, 7.46, 4.04], [2.6, 4.63, 5.07], [4.68, 0.29, 4.61], [3.13, 5.36, 7.63], [0.05, 2.33, 9.38], [3.49, 7.24, 1.7], [9.87, 2.04, 7.05], [8.11, 10.52, 9.71], [9.6, 5.44, 7.02], [6.31, 4.0, 5.01], [2.17, 10.38, 7.5], [0.93, 2.83, 4.83], [7.86, 9.48, 7.33], [4.26, 6.34, 5.68], [1.7, 8.44, 8.88]], "P": [[10.14, 7.44, 1.89], [0.49, 9.16, 6.28], [3.64, 9.51, 9.11], [6.13, 5.93, 9.72], [4.39, 3.96, 6.19], [7.89, 0.86, 7.52], [9.52, 3.74, 8.49], [8.73, 2.28, 2.36], [6.9, 6.15, 2.43], [8.0, 5.18, 5.61], [1.3, 6.27, 8.69], [4.99, 8.79, 0.89], [8.76, 8.5, 9.42], [1.15, 1.52, 7.67], [5.07, 3.32, 2.01], [4.75, 8.32, 4.92]], "Ta": [[5.51, 2.87, 8.31], [2.37, 3.05, 2.64], [8.29, 6.6, 0.31], [10.27, 10.48, 8.23], [6.09, 8.51, 9.31], [9.11, 3.11, 4.74], [1.54, 5.81, 2.73], [9.76, 0.79, 0.47], [1.72, 0.42, 10.01], [6.77, 1.49, 0.67], [9.14, 5.62, 3.29], [4.54, 5.43, 3.33], [9.18, 3.63, 0.32], [4.97, 10.16, 6.95], [7.58, 9.34, 0.98], [5.95, 5.57, 7.31], [6.52, 1.7, 3.72], [3.68, 6.9, 9.84], [3.44, 9.66, 2.83], [8.89, 7.57, 5.82], [3.8, 2.4, 0.03], [0.88, 4.1, 7.18], [10.74, 1.01, 3.34], [6.95, 9.62, 4.65], [1.56, 6.94, 6.16], [10.81, 8.96, 10.77], [3.18, 1.75, 6.22], [1.51, 4.34, 10.45]]}}, "density": {"method": "The volume that VASP's r²SCAN gave after the learned potential's quench.", "known_error": "Against 31 measured amorphous metals it was 3% high on average, and its root-mean-square error in a change was 9%.", "g_per_cm3": 11.6}, "resistivity": {"method": "Calculated by the Kubo–Greenwood formula, in r²SCAN without spin, by our plane-wave PAW DFT code, at 500 eV on a shifted 3×3×3 mesh. The formula's delta function is broadened to a half-width of 0.1 eV at 1/e of its height. The conductivity is averaged over the axes. The structure is VASP's relaxed one, with no thermal motion, so the temperature enters only by the Fermi function. Spin–orbit coupling, localisation beyond the cell, and a real sample's impurities, voids and surfaces are left out.", "known_error": "It narrowly missed our bar on 93 measured amorphous metals with under 40% of Mn, Fe and Co. It was about 10% low on average, and the root-mean-square error of the logarithm was 26% (32% among films), against 53% for one constant. By a split made afterwards, the 71 that are based on transition metals give 21% against 28%, with 83% of clearly different pairs in the right order, where our bar is 85%. All ten that measure over 300 µΩ cm came out at 0.4 to 0.7 of that. Only one of the 93 held nitrogen, and none was a boride or phosphide of an early transition metal.", "at_300_k_microohm_cm": 198.0, "at_other_broadenings_microohm_cm": {"0.05 eV": 210.0, "0.2 eV": 196.0, "0.4 eV": 191.0}, "notes_on_the_results": {"cautions": ["Among the checked alloys that were calculated at 100 to 200 µΩ cm, one constant did as well as this method (22%), so a small difference from another such alloy may not be real."]}}, "density_of_states": {"method": "Our sums over the same levels, in r²SCAN without spin, by our plane-wave PAW DFT code, each broadened by exp(−x²/s²) with s = 0.15 eV, and counting both spins.", "known_error": "It wasn't checked against measurements. A measured Sommerfeld coefficient is larger than the bare one, by the electrons' coupling to vibrations and spins.", "at_the_fermi_level_per_ev_and_atom": 0.61}, "run_times": ["r²SCAN ground state and Kubo–Greenwood sums in our DFT code (100 atoms): 225 s on 16 vCPUs (AMD EPYC)."]}